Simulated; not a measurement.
{"formula": "SnO2", "crystal": "SnO2", "space_group": "P4_2/mnm", "property": "how much a point defect lowers the lattice thermal conductivity", "of": {"defect": "La on Sn's site", "site": "2a (0, 0, 0)", "charge": -1, "unpaired_electrons": 0, "guest's_distance_from_that_site_in_r²SCAN_Å": 0.16, "masses_amu": {"La": 138.9, "Sn": 118.7}, "1e20_per_cm3_as_percent_of_the_atoms": 0.12}, "series": ["Defects on Sn's site in SnO2, at a charge of −1, as scatterers of heat", "La on Sn's site in SnO2, at each charge, as a scatterer of heat", "La on Sn's site in different crystals, at a charge of −1, as a scatterer of heat"], "method": {"programs": "VASP 6.6.1 for the forces, phono3py 4.13 for three-phonon scattering and the Boltzmann equation, FourPhonon 1.3 for four-phonon scattering, and our own scripts for the sum over the three lowest branches, isotope scattering (by Tamura's formula), relaxations, force constants and T-matrix", "steps": ["The defect's spin and starting structure were taken from a separate search of ours in VASP, among several structures. By that search's energies in r²SCAN, set against HSE06's band edges, this is its stable charge for Fermi levels from 0.95 to 2.85 eV above the valence-band top, in a gap of 2.85 eV.", "It was relaxed in r²SCAN in supercells of 72 and 192 sites, and from r²SCAN's structure in HSE06 and in PBEsol in 72, each at that method's own lattice constants, in a uniform background charge. Its distances and stretching constants are given for the large supercell in r²SCAN, and for the small one in the other two.", "In each of those, force constants were calculated for the guest and its first neighbours, and for any far-moved or spin-bearing atoms and their neighbours, by moves of ±0.02 Å, with symmetry used for equivalent atoms. In r²SCAN's small supercell that was done for the nearest 9 atoms, out to about the second neighbours, and every method takes the outer ones' part from there. HSE06 and PBEsol take the change from the small supercell to the large one from r²SCAN. Further out, to about 9 Å, the change in the force constants comes from the defect's strain and the pure crystal's third-order constants.", "Each phonon's rate of scattering is the T-matrix's, which holds to all orders for one defect in an endless crystal (after Mingo and others, 2010). It's averaged over the defect's orientations, multiplied by the concentration, and added to the phonon's other rates. A rate that is given for a frequency is a weighted mean over the phonons within about 12% of it, each scaled to it as the fourth power (or within about 20% and as the square, for the pure crystal's). So near a sharp resonance it can be far from the rate at that very frequency. Mass and bonds interfere, so their separate parts don't add up to the whole. A resonance here is a frequency at which one scattering channel's phase shift rises through an odd multiple of π/2, where that channel scatters as strongly as it can. It may be sharp or very broad, and is counted only if the shift goes on by at least 0.1π before it falls back. The shifts are found with the crystal's spectrum smoothed over about 0.2% of its highest frequency, so a resonance that needs a sharper feature of that spectrum, such as a flat band's edge, isn't counted. In 200 tests on coarser grids of frequencies and wavevectors, 96% gave the same result within 3%. In the others the lowest resonance moved by up to 60%, or was found on only one grid.", "The pure crystal was relaxed in each method, at 0 K and with no thermal expansion. HSE06's was relaxed in r²SCAN with the hybrid's change in the forces and stress added, as found in a supercell of 72 atoms.", "Its harmonic force constants come from moving each atom by ±0.02 Å, in r²SCAN in a supercell of 192 atoms. HSE06's and PBEsol's are those, plus the method's own difference from r²SCAN in 72 atoms. Each supercell has one k-point, away from Γ, and a cutoff of 420 eV. The dipoles' long-range part has VASP's Born charges in PBEsol, and the electronic permittivity in r²SCAN from our DFT code. It's multiplied by 1.06 in HSE06 and 0.89 in PBEsol, as fitted to their distant force constants.", "Its third- and fourth-order constants were fitted to the forces in small, randomly shaken supercells, in r²SCAN and in PBEsol. HSE06 has no fit of its own. It takes r²SCAN's, with the third order multiplied by 1.00, the ratio of the two methods' cubic forces in one shaken supercell.", "The conductivity is the lattice's alone, with three-phonon, four-phonon and natural isotope scattering, and is a mean over directions unless one is named. Relaxation times were summed over a mesh of 7,225 wavevectors, except in the three lowest branches, which our own script summed over 6,000 distinct ones that crowd towards Γ. There the three- and four-phonon rates are interpolated, with the three-phonon ones near Γ calculated on meshes two and four times as fine. For longer waves than were calculated, both are taken to fall as the square of the frequency. What the full solution of the Boltzmann equation adds to the relaxation times' result was taken from a mesh of 1,053 wavevectors, and the tunnelling between branches was added."], "known_error": "This method missed our pass mark against measurements at 300 K. For 11 impurities that give few free carriers, r²SCAN's added thermal resistivity is typically off by a factor of 1.6, either way, where the mark was 1.5. The worst three are off by 2.5 to 3, and the conductivity itself typically by 22%. Of 21 pairs of their samples that differ clearly, 15 are in the right order. A twelfth impurity gave no result. No oxide is in that check. It's much worse for dopants that give free carriers. For five in Si, 3C-SiC and GaN, the measured added resistivity is typically four times r²SCAN's, and can be far more, probably because the carriers' own scattering is left out. So these values aren't those of a crystal with that many free carriers. The change in the force constants is cut off beyond the nearest atoms, in every method alike. Against r²SCAN's own forces for a frozen sound wave, on ten dopants, that put the bonds' part of the scattering off by about 10% in the middle of the acoustic band, and by a typical factor of 1.5 (2.7 at worst) at the lowest frequencies tested, either way. Against published calculations of 12 defects, r²SCAN's added resistivity is within 40% for nine. For three shallow dopants it's about two to four times smaller than theirs, which we haven't explained."}, "results": {"r²SCAN": {"mean_conductivity_at_300_K_without_free_carriers_W_per_m_K": {"pure": 47.4, "1e17 per cm³": 47.4, "1e18 per cm³": 46.9, "1e19 per cm³": 43.8, "1e20 per cm³": 30.5, "1e21 per cm³": 12.2}, "defects_per_cm3_that_lower_it_by": {"a tenth": 1.4e+19, "half": 2.2e+20}, "with_1e20_defects_per_cm3": {"fall_at_300_K_percent": 36, "added_thermal_resistivity_at_300_K_m_K_per_kW": 12, "conductivity_at_300_K_with_part_of_the_scattering_W_per_m_K": {"the change of mass alone": 46.7, "the change of the bonds alone": 31.2}, "other_conductivities_W_per_m_K": {"across c, at 300 K": {"pure": 41.5, "with_defects": 27.1}, "along c, at 300 K": {"pure": 59.2, "with_defects": 37.5}, "at 200 K": {"pure": 80.8, "with_defects": 43.1}, "at 400 K": {"pure": 33.2, "with_defects": 23.7}, "at 600 K": {"pure": 20.8, "with_defects": 16.4}, "with boundaries that limit free paths to 20 nm, at 300 K": {"pure": 12.1, "with_defects": 9.59}, "with boundaries that limit free paths to 100 nm, at 300 K": {"pure": 23.9, "with_defects": 16.3}, "with boundaries that limit free paths to 1000 nm, at 300 K": {"pure": 37.8, "with_defects": 23.6}}, "below_which_half_of_the_heat_is_carried_by_relaxation_times_at_300_K": {"frequency_THz": {"pure": 3.1}, "free_path_nm": {"pure": 80}}, "mean_scattering_rates_of_phonons_at_300_K_per_ns": {"1.5 THz": {"by_the_defects": 7.0, "by_their_mass_alone": 0.027, "by_their_bonds_alone": 8.0, "in_the_pure_crystal": 15}, "2 THz": {"by_the_defects": 23, "by_their_mass_alone": 0.11, "by_their_bonds_alone": 19, "in_the_pure_crystal": 26}, "3 THz": {"by_the_defects": 90, "by_their_mass_alone": 1.3, "by_their_bonds_alone": 81, "in_the_pure_crystal": 52}, "4 THz": {"by_the_defects": 87, "by_their_mass_alone": 3.3, "by_their_bonds_alone": 85, "in_the_pure_crystal": 90}, "6 THz": {"by_the_defects": 130, "by_their_mass_alone": 3.0, "by_their_bonds_alone": 130, "in_the_pure_crystal": 170}, "8 THz": {"by_the_defects": 110, "by_their_mass_alone": 2.1, "by_their_bonds_alone": 100, "in_the_pure_crystal": 230}}}, "lowest_resonance": {"frequency_THz": 1.1}, "the_guest's_neighbours": [{"to": "2 O", "stretching_constant_eV_per_Å2": 7.5}, {"to": "2 O", "distance_Å": 2.3, "stretching_constant_eV_per_Å2": 7.0}, {"to": "2 O", "distance_Å": 2.37, "stretching_constant_eV_per_Å2": 4.9}], "Sn's_neighbours_in_the_pure_crystal": [{"to": "6 O", "distance_Å": 2.07, "stretching_constant_eV_per_Å2": 7.8}], "principal_stiffnesses_against_moving_that_atom_alone_eV_per_Å2": {"La": [9.4, 19.8, 23.7], "Sn in the pure crystal": [20.3, 25.1, 33.6]}}, "HSE06": {"no_result": "Set in the endless crystal, the defect's force constants in HSE06 leave one distortion unstable, though the supercell showed no clear instability. So it lies too near an instability for harmonic scattering rates."}, "PBEsol": {"mean_conductivity_at_300_K_without_free_carriers_W_per_m_K": {"pure": 38.6, "1e17 per cm³": 38.6, "1e18 per cm³": 38.3, "1e19 per cm³": 36.0, "1e20 per cm³": 25.8, "1e21 per cm³": 10.7}, "defects_per_cm3_that_lower_it_by": {"a tenth": 1.6e+19, "half": 2.5e+20}, "with_1e20_defects_per_cm3": {"fall_at_300_K_percent": 33, "added_thermal_resistivity_at_300_K_m_K_per_kW": 13, "conductivity_at_300_K_with_part_of_the_scattering_W_per_m_K": {"the change of mass alone": 38.1, "the change of the bonds alone": 26.3}, "other_conductivities_W_per_m_K": {"across c, at 300 K": {"pure": 33.7, "with_defects": 22.8}, "along c, at 300 K": {"pure": 48.3, "with_defects": 31.7}, "at 200 K": {"pure": 65.4, "with_defects": 36.5}, "at 400 K": {"pure": 27.1, "with_defects": 19.9}, "at 600 K": {"pure": 16.9, "with_defects": 13.7}, "with boundaries that limit free paths to 20 nm, at 300 K": {"pure": 10.9, "with_defects": 8.7}, "with boundaries that limit free paths to 100 nm, at 300 K": {"pure": 20.7, "with_defects": 14.4}, "with boundaries that limit free paths to 1000 nm, at 300 K": {"pure": 31.4, "with_defects": 20.3}}, "below_which_half_of_the_heat_is_carried_by_relaxation_times_at_300_K": {"frequency_THz": {"pure": 3.0}, "free_path_nm": {"pure": 68}}, "mean_scattering_rates_of_phonons_at_300_K_per_ns": {"1.5 THz": {"by_the_defects": 7.8, "by_their_mass_alone": 0.032, "by_their_bonds_alone": 8.7, "in_the_pure_crystal": 19}, "2 THz": {"by_the_defects": 47, "by_their_mass_alone": 0.14, "by_their_bonds_alone": 36, "in_the_pure_crystal": 33}, "3 THz": {"by_the_defects": 92, "by_their_mass_alone": 2.2, "by_their_bonds_alone": 85, "in_the_pure_crystal": 65}, "4 THz": {"by_the_defects": 100, "by_their_mass_alone": 2.2, "by_their_bonds_alone": 99, "in_the_pure_crystal": 110}, "6 THz": {"by_the_defects": 120, "by_their_mass_alone": 1.6, "by_their_bonds_alone": 120, "in_the_pure_crystal": 170}, "8 THz": {"by_the_defects": 76, "by_their_mass_alone": 3.0, "by_their_bonds_alone": 72, "in_the_pure_crystal": 310}}}, "lowest_resonance": {"frequency_THz": 1.1}, "the_guest's_neighbours": [{"to": "2 O", "stretching_constant_eV_per_Å2": 7.0}, {"to": "2 O"}, {"to": "2 O", "distance_Å": 2.37, "stretching_constant_eV_per_Å2": 4.5}], "Sn's_neighbours_in_the_pure_crystal": [{"to": "6 O", "distance_Å": 2.07, "stretching_constant_eV_per_Å2": 7.3}], "principal_stiffnesses_against_moving_that_atom_alone_eV_per_Å2": {"La": [9.3, 18.5, 22.5], "Sn in the pure crystal": [18.6, 22.7, 31.2]}}}, "structure": {"host": {"cell_in_Å": {"r²SCAN": {"a": 4.765, "c": 3.207}, "HSE06": {"a": 4.756, "c": 3.194}, "PBEsol": {"a": 4.772, "c": 3.216}}, "sites_in_r²SCAN": [["Sn", "2a", 0.0, 0.0, 0.0], ["O", "4f", 0.3058, 0.3058, 0.0]], "starting_structure": "a measured one from the Crystallography Open Database"}, "the_guest's_place_in_r²SCAN_as_fractions_of_the_cell": [0.977, 0.023, 0.0], "nearby_atoms_in_r²SCAN_in_Å_from_the_guest_with_x_along_a_and_y_in_the_plane_of_a_and_b": [["La", 0.0, 0.0, 0.0], ["O", 1.74, 1.46, 0.0], ["O", -1.46, -1.74, 0.0], ["O", -0.91, 0.91, 1.92], ["O", -0.91, 0.91, -1.92], ["O", 1.08, -1.08, 1.81], ["O", 1.08, -1.08, -1.81], ["Sn", 0.12, -0.12, 3.29], ["Sn", 0.12, -0.12, -3.29], ["O", -3.13, 1.3, 0.0], ["O", -1.3, 3.13, 0.0]]}, "notes": {"on all the methods": ["These values are for this defect alone, spread at random, with no clusters or precipitates. The higher concentrations may be far more than the crystal can dissolve.", "A charged defect comes with free carriers or with other defects that balance its charge, and their own scattering is left out, as is any heat that carriers conduct. For a shallow dopant, the free carriers can scatter more than the dopant does.", "The charge's pull on the ions is included only within the supercell. In 16 tests in r²SCAN, carrying it on to 11 Å by Coulomb's law typically raised the added resistivity by about 10% (from −4 to +21%), so it's probably a little low here, unless other charges screen that pull. The rates at the lowest frequencies typically rose by half, and at most nearly threefold, while some others fell. In 56 more tests it moved the lowest resonance by over 10% in about a tenth, and at most by a factor of two.", "Spin–orbit coupling is left out.", "In r²SCAN, the added resistivity at 1e20 per cm³ changes by 2.1% without the finest mesh of wavevectors, by relaxation times, and by 1.2% if the second neighbours' own force constants come from the strain alone.", "The pure crystal's own force constants and scattering rates were calculated once beforehand, in 563 core-hours, which the runs below leave out.", "VASP prints its BRMIX warning once in a charged cell's first, rough run, since that starts from neutral atoms' density. That one is harmless."]}, "run_times": ["r²SCAN relaxation in VASP (72 atoms): 958 s on 16 vCPUs (Intel Xeon).", "r²SCAN force constants in VASP, 2 runs (72 atoms): 1,336 to 1,850 s each on 16 vCPUs (AMD EPYC).", "the change in the force constants, and the supercell's stability, 4 runs: 2 s each on 4 vCPUs (AMD EPYC, Intel Xeon).", "r²SCAN relaxation in VASP, 2 runs (192 atoms): 684 to 3,598 s each on 32 vCPUs (AMD EPYC).", "r²SCAN force constants in VASP, 4 runs (192 atoms): 2,724 to 6,515 s each on 32 vCPUs (AMD EPYC).", "the T-matrix, and the Boltzmann equation in phono3py, 2 runs: 353 to 373 s each on 16 vCPUs (AMD EPYC).", "the scattering's phase shifts, for any resonances, 2 runs: 61 to 67 s each on 16 vCPUs (AMD EPYC).", "HSE06 relaxation in VASP, 2 runs (72 atoms): 908 to 1,521 s each on 32 vCPUs (AMD EPYC, Intel Xeon).", "HSE06 force constants in VASP, 4 runs (72 atoms): 1,634 to 2,050 s each on 32 vCPUs (AMD EPYC).", "the T-matrix, and the Boltzmann equation in phono3py, with no result: 34 s on 16 vCPUs (AMD EPYC).", "PBEsol relaxation in VASP (72 atoms): 292 s on 16 vCPUs (Intel Xeon).", "PBEsol force constants in VASP (72 atoms): 838 s on 16 vCPUs (Intel Xeon)."]}